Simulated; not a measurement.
{"formula": "K2AmTeO6", "space_group": "Fm-3m", "property": "band gap", "method": {"name": "HSE06, without phonons or spin–orbit coupling", "program": "our DFT code", "known_error": "We have no test on such magnets, and in our tests on four magnetic dioxides of actinides HSE06 missed the measured gap by 0.3 eV on average."}, "notes": ["The least direct gap is taken within one spin.", "With americium this gap may depend on the code: in our one test, of its diiodide, VASP's was 0.4 eV narrower than our DFT code's.", "HSE06's band edges were sought on its k-mesh, at points where the ground state's bands lie at or near their edges, and where its own levels pointed to a narrower gap. So a place that symmetry doesn't fix is usually taken from those bands, and is only rough.", "HSE06 with spin–orbit coupling isn't set up here for magnets.", "Spin–orbit coupling, which is left out, splits a partly filled f shell, and may change this gap markedly.", "Coordinates of k are in the reciprocal axes of the conventional cell.", "The remaining notes are on the crystal's structure and ground state.", "A partly filled 5f shell has several states in r²SCAN, and a calculation can end in one that is up to 0.1 eV per atom above the lowest, with another gap and another ranking of the magnetic orders. In our tests against measurement, r²SCAN bound trivalent americium too weakly, by about 0.8 eV for each Am atom, and tetravalent by 0.4. So it can make americium divalent where it really isn't.", "r²SCAN puts the filled 5f levels of americium too high and the empty ones too low, so the real gap may be much wider than r²SCAN's, as it was by 1.5 to 2 eV in our tests of three dioxides.", "r²SCAN can choose the wrong magnetic order, or give one to a crystal that really has none."], "caution": "The crystal's structure or ground state is in some doubt; see the notes after the results.", "values": {"band_gap_eV": 2.08, "gap_type": "indirect", "valence_top_at": "L", "conduction_bottom_at": "near k = (0.58, 0.56, 0)", "least_direct_gap_eV": 2.28, "least_direct_gap_at": "near k = (0.53, 0.53, 0)", "band_gap_with_spin_orbit_eV": null}, "structure": {"cell": {"a": 8.279}, "sites": [["K", "8c", 0.25, 0.25, 0.25], ["Am", "4a", 0, 0, 0], ["Te", "4b", 0.5, 0.5, 0.5], ["O", "24e", 0.2666, 0, 0]], "relaxed_in": "r²SCAN", "starting_structure": "a guess, made by putting other elements into another crystal's structure, with its cell estimated from like compounds, by learned potentials and a fit to DFT's volumes"}, "ground_state": {"method": "r²SCAN", "program": "our DFT code", "energy_above_hull_meV_per_atom": null, "band_gap_eV": 0.49, "magnetic_order": "ferromagnetic"}, "notes_on_the_results": {"notes": ["Both edges belong to the majority spin.", "The ground state has less symmetry than the structure that is given, so an edge may lie at only some of the k-points that this structure makes equivalent.", "The remaining notes are on the crystal's structure and ground state.", "The ground state's moments on americium are the spins alone, without the orbital moments that spin–orbit coupling brings. The real moments on americium, and their order, may be quite different, or they may vanish.", "An order of the f orbitals strains the crystal by up to 0.7% and shifts atoms by up to 0.02 Å, which is averaged out in the structure that is given.", "The f electrons can settle in several states here, and a plain start needn't reach the lowest. So after a first relaxation and search of the magnetic orders, our DFT code searched for it, on coarse settings and with no symmetry imposed. The r²SCAN structure and order were then found again, starting from that search's orbitals, which may have less symmetry than the structure that is given. A lower state may still exist, as in a larger cell. The crystal isn't compared with competing phases, since their orbitals weren't searched in that way. The ground state wasn't run with spin–orbit coupling, since such a run can't be started from chosen orbitals here."]}, "run_times": {"this_property": ["Our DFT code, HSE06 single point with band energies, 3 runs (10 atoms, 75 k-points, bands at 6 k-points, spin-polarised): 2.0 to 3.2 min each on 16 vCPUs (Intel Xeon), summing to 7.2 min.", "Our DFT code, PBEsol+U single point, 2 runs (10 atoms, 16 k-points, spin-polarised): 7 to 14 s each on 4 vCPUs (Intel Xeon).", "Our DFT code, PBEsol+U single point (10 atoms, 16 k-points, spin-polarised): 13 s on 16 vCPUs (Intel Xeon).", "Our DFT code, PBEsol+U search for the lowest filling of the orbitals (10 atoms, 16 k-points, spin-polarised, light settings): 34 s on 4 vCPUs (Intel Xeon).", "Together these used 2.0 vCPU-hours."]}}